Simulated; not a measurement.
{"formula": "Rb4CeTb3S8", "space_group": "R-3m", "property": "effective masses", "method": {"name": "r²SCAN+rVV10 without spin–orbit coupling or phonons, as the bare bands' conductivity masses, averaged over each edge's carriers at 300 K", "program": "Our DFT code and BoltzTraP2 26.3.1", "known_error": "We have no test on magnets or on bands as narrow as its holes', whose masses depend strongly on the functional, and whose real carriers often hop as small polarons."}, "notes": ["A carrier's mass is the harmonic mean over directions.", "The distance to the next band is the least at one k-point, among the states within 0.1 eV of the edge.", "A density-of-states mass is that of one band with both spins which would hold as many carriers.", "Real 4f levels, which are left out, can lie within the gap, and then take the place of a band edge.", "The moments are held in their order, which a real crystal may have lost at 300 K. Another order, even of nearly the same energy, can halve or double a heavy mass.", "Values are capped at 50 mₑ. A heavier mass is only rough, and the interpolation's noise can make it far too light.", "The calculated cell is nearly 4 copies of a smaller one. That folds the bands, so the next band can be the same one, brought from another wavevector.", "The remaining notes are on the crystal's structure and ground state.", "Tb is calculated as trivalent, with its 4f electrons held in the core, so their moment and levels are left out. Its PAW file is pslibrary's, regenerated with an added f projector that was set by agreement with VASP.", "r²SCAN leaves the 4f electron of trivalent Ce at the Fermi level, which can make an insulator a metal. A partly filled 4f shell has several states in r²SCAN, and a calculation can end in one that is up to 0.1 eV per atom above the lowest.", "Beside the open 4f shell of trivalent Ce, Eu or Yb, the gap in r²SCAN+rVV10 usually opens at the 4f levels, and was 4 to 8 times too narrow in our tests on five oxides.", "r²SCAN+rVV10 can choose the wrong magnetic order, or give one to a crystal that really has none."], "caution": "Some of these results are doubtful; see the notes after them.", "values": {"electron_mass_mₑ": 0.64, "electron_masses_by_direction_mₑ": {"in the ab plane": 0.6, "along c": 0.74}, "electron_density_of_states_mass_mₑ": 0.87, "effective_density_of_conduction_states_at_300_K_per_cm3": 2e+19, "distance_to_the_next_conduction_band_of_its_spin_eV": 0.0, "distance_to_the_conduction_bottom_of_the_other_spin_eV": 0.03, "hole_mass_mₑ": "over 50", "hole_masses_by_direction_mₑ": {"in the ab plane": "over 50", "along c": "over 50"}, "hole_density_of_states_mass_mₑ": 16, "effective_density_of_valence_states_at_300_K_per_cm3": 1.6e+21, "distance_to_the_next_valence_band_of_its_spin_eV": 2.01, "distance_to_the_valence_top_of_the_other_spin_eV": 1.98}, "structure": {"cell": {"a": 8.208, "c": 22.829}, "sites": [["Rb", "3a", 0, 0, 0], ["Rb", "9e", 0.5, 0, 0], ["Ce", "3b", 0, 0, 0.5], ["Tb", "9d", 0.5, 0, 0.5], ["S", "6c", 0, 0, 0.2313], ["S", "18h", 0.1626, 0.8374, 0.1013]], "relaxed_in": "r²SCAN+rVV10", "starting_structure": "a calculated one from the Alexandria database"}, "ground_state": {"method": "r²SCAN+rVV10", "program": "our DFT code", "energy_above_hull_meV_per_atom": 4, "magnetic_order_without_the_4f_moments_of_Tb": "ferromagnetic", "kind_of_order_is_decided_in_this_method": false}, "notes_on_the_results": {"notes": ["Two bands of one spin meet at the conduction bottom, to within 5 meV.", "Holes: 720 mₑ in the ab plane and 1800 along c, with a harmonic mean of 910. Their density-of-states mass, that of one band with both spins which would hold as many carriers as all their valleys do, is 16.0 mₑ. At the edge's own wavevector, the next band of its spin lies 2.01 eV lower. Among the states within 0.1 eV of the edge, that vertical distance is no smaller. The other spin's edge lies about 1.98 eV lower.", "The gap of these bands, 0.66 eV, is well under HSE06's, 2.82, so their edges may be other states than the real ones, or have other shapes.", "The conduction band may be cerium's 4f, which r²SCAN misplaces.", "The remaining notes are on the crystal's structure and ground state.", "The magnetic order is undecided, since the lowest states are too close to rank with confidence. The spins lie 8.2 Å or more apart and hardly couple, so they would be paramagnetic at all but the lowest temperatures."]}, "run_times": {"this_property": ["Our DFT code, r²SCAN+rVV10 single point with band energies, 6 runs (16 atoms, 128 k-points, spin-polarised): from 17 s (bands at 19 k-points) to 2.3 min (bands at 320 k-points) on 16 vCPUs, summing to 5.4 min.", "BoltzTraP2, band interpolation and Boltzmann transport (16 atoms, 7 bands, 248 irreducible k-points): 8 s on 4 vCPUs (AMD EPYC).", "Together these used 86 vCPU-minutes."]}}